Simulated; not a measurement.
{"formula": "NH6AsO4", "space_group": "I-42d", "property": "Seebeck coefficient against doping and temperature", "of": {"carriers": "electrons"}, "method": {"name": "Boltzmann equation at a constant relaxation time, on r²SCAN's bands with spin–orbit coupling", "program": "The DFT code and BoltzTraP2 26.3.1", "known_error": "In our only tests with gaps over 1 eV in r²SCAN, on three oxides and TiCoSb, whose gaps reach 2.2 eV, it fell short of all 14 measured coefficients, typically by a third."}, "notes": ["BoltzTraP2 interpolated the bands from 59 k-points that symmetry leaves distinct, and misses further points near the edges by about 2 meV.", "Each mass is that of one parabolic band with as many electrons and the same conductivity or Seebeck coefficient.", "The values without an axis are for grains of all orientations side by side.", "While one sign of carrier conducts, the coefficient depends on how the relaxation time changes with energy, and not on its length. The second set of values has scattering in proportion to the density of states, which in doped crystals missed measurements by more, nearly always falling short, and sometimes had the wrong sign.", "The highest power factor is sought among the dopings of 10¹⁷ to 10²¹ per cm³ that give the coefficient the carriers' own sign, and leave the Fermi level within 0.5 eV of the gap.", "Doping only moves the Fermi level in the static crystal's bands, which is crude at 10²¹ per cm³. Phonon drag and polarons are left out, and whether the crystal can be so doped or so heated isn't calculated.", "The remaining notes are on the crystal's structure and ground state.", "The gap in r²SCAN is typically 20 to 30% too narrow, by our tests."], "caution": "Some of these results are doubtful; see the notes after them.", "structure": {"cell": {"a": 7.583, "c": 7.798}, "sites": [["N", "4a", 0, 0, 0], ["H", "8d", 0.3451, 0.25, 0.125], ["H", "16e", 0.0194, 0.6104, 0.3245], ["As", "4b", 0, 0, 0.5], ["O", "16e", 0.0916, 0.6604, 0.8718]], "relaxed_in": "r²SCAN", "starting_structure": "a calculated one from the Materials Project"}, "values": {"net_doping_per_cm3": [1e+18, 1e+19, 1e+20, 1e+21], "seebeck_coefficient_microvolt_per_K": {"300 K": [-412, -220, -72, null], "600 K": [-502, -306, -130, null], "900 K": [-555, -358, -173, null]}, "seebeck_coefficient_with_scattering_by_density_of_states_microvolt_per_K": {"300 K": [-362, -176, -47, null], "600 K": [-453, -259, -92, null], "900 K": [-504, -308, -128, null]}, "seebeck_coefficient_by_axis_microvolt_per_K": {"a": {"300 K": [-412, -220, -73, null], "600 K": [-502, -306, -130, null], "900 K": [-555, -358, -173, null]}, "c": {"300 K": [-412, -220, -72, null], "600 K": [-502, -306, -130, null], "900 K": [-555, -358, -173, null]}}, "conductivity_over_relaxation_time_1e18_per_ohm_m_s": {"300 K": [0.052, 0.52, 5.0, null], "600 K": [0.051, 0.51, 4.9, null], "900 K": [0.049, 0.49, 4.8, null]}, "conductivity_over_relaxation_time_by_axis_1e18_per_ohm_m_s": {"a": {"300 K": [0.056, 0.55, 5.3, null], "600 K": [0.054, 0.54, 5.2, null], "900 K": [0.052, 0.52, 5.1, null]}, "c": {"300 K": [0.046, 0.46, 4.4, null], "600 K": [0.045, 0.45, 4.3, null], "900 K": [0.043, 0.43, 4.2, null]}}, "fermi_level_above_the_conduction_band_bottom_eV": {"300 K": [-0.06, 0.01, 0.14, null], "600 K": [-0.17, -0.05, 0.12, null], "900 K": [-0.31, -0.12, 0.1, null]}, "conductivity_mass_in_electron_masses": {"300 K": [0.54, 0.54, 0.56, null], "600 K": [0.55, 0.56, 0.57, null], "900 K": [0.57, 0.57, 0.59, null]}, "seebeck_mass_in_electron_masses": {"300 K": [0.53, 0.53, 0.54, null], "600 K": [0.53, 0.53, 0.54, null], "900 K": [0.54, 0.54, 0.54, null]}, "highest_power_factor_over_relaxation_time_1e10_W_per_m_K2_s": {"300 K": 3.0, "600 K": 8.3, "900 K": 15}, "doping_at_that_power_factor_per_cm3": {"300 K": 3e+19, "600 K": 9e+19, "900 K": 2e+20}, "seebeck_coefficient_at_that_power_factor_microvolt_per_K": {"300 K": -131, "600 K": -135, "900 K": -138}, "gap_of_these_bands_eV": 5.07}, "ground_state": {"method": "r²SCAN", "program": "dft", "energy_above_hull_meV_per_atom": 34, "magnetic_order": "none"}, "notes_on_the_results": {"notes": ["The bands have a gap of 5.07 eV, against a gap of 5.08 eV without spin–orbit coupling.", "Within 0.3 eV of their bottom, the conduction bands have minima at Γ (one valley).", "A null Seebeck coefficient at one doping is where the Fermi level would lie over 0.5 eV beyond the gap, which wasn't calculated.", "The remaining notes are on the crystal's structure and ground state.", "Learned potentials relaxed some other structures of this formula and put them higher, and DFT didn't calculate them, so one may still be lower."]}, "run_times": {"this_property": ["r²SCAN+SOC single point with band energies, 3 runs (24 atoms, 45 k-points): from 11 s (bands at 27 k-points) to 20 s (bands at 16 k-points) on 16 vCPUs, summing to 46 s.", "BoltzTraP2, band interpolation and Boltzmann transport (24 atoms, 26 bands, 59 irreducible k-points): 10 s on 4 vCPUs (AMD EPYC).", "BoltzTraP2, band interpolation and search for valleys (24 atoms, 26 bands, 59 irreducible k-points): 3 s on 4 vCPUs (AMD EPYC).", "Together these used 13 vCPU-minutes."]}}